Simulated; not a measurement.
{"title": "On ZnF₂(110), one Zn atom takes 1 PEt₃", "sort": "ligand addition", "process": "A model of a step in thermal atomic layer etching. Materials and reagents are varied systematically, so this pair needn't be a known or workable etch.", "surface": "ZnF₂(110). The reacting atom is one of the top Zn atoms, chosen for its low coordination. It starts with 5 F as neighbours, of which no F is terminal.", "notation": "Each energy is that of its equation's right side less the left, so it's negative where energy is released. What isn't in square brackets is a gas. PEt₃ is triethylphosphine.", "series": [{"series": "On fluorides and fluorinated surfaces, a metal atom takes 1 PEt₃", "what_changes": "the surface", "here": "ZnF₂(110)"}, {"series": "On ZnF₂(110), one Zn atom takes 1 of a neutral base", "what_changes": "the ligand", "here": "PEt₃"}, {"series": "On ZnF₂(110), one Zn atom takes one PEt₃ after another", "what_changes": "their number", "here": 1}], "method": {"slab": "The slab was cut from the crystal, at r²SCAN+rVV10's lattice, as a stoichiometric and nonpolar one whose ending the learned potential PET-MAD chose. Both its sides were relaxed in r²SCAN+rVV10 before its lowest atoms were held. For this record DFT relaxed all but the 40 held atoms of the slab's 144 (Zn₄₈F₉₆), in a periodic cell of 13.24 by 14.13 Å at 62° (1.65 nm²) that is 30 Å high.", "dft": "Plane-wave PAW DFT in our DFT code, with a cutoff of 570 eV (around which the plane waves fade out), the Γ point alone, Gaussian smearing of 0.02 eV and a dipole correction. Each gas is one molecule in a box, at the same cutoff. Structures were converged on r²SCAN+rVV10's own forces, to 0.03 eV/Å unless a doubt says otherwise, by our optimiser, in which a learned potential only chooses the next point. Each energy is then a single point with a search for lower electronic states, magnetic ones included. The values in HSE06-D3(BJ), rev-vdW-DF2, RPBE and ωB97M-V are such single points on r²SCAN+rVV10's structures, and not those methods' own minima or saddles. RPBE has no dispersion term, so can put a state that dispersion binds, as it does a large adsorbed molecule, far too high.", "search": "Each changed surface was searched with the potential PET-MAD-S 1.6, learned from r²SCAN without spin, with D3(BJ) added, in 144 to 624 relaxations from random starts, short hot dynamics, ligands placed anew and hops of anions. Only forms in which every ligand is whole and bonded to the reacting atom, and no other metal atom has moved by over 1.6 Å, were counted. Those counts include a deeper search, from new starts and with more moves of anions, for the surface without its Zn atom and 2 F. The vacancy was also searched without the limit on moves. Molecules' shapes and spins were searched with the learned potential OrbMol-v2. DFT relaxed the lowest one or few of each, and its own lowest is given. A lower form may exist.", "crystal": "The bulk crystal is ZnF₂ in the space group P4_2/mnm, relaxed in r²SCAN+rVV10, with a 5×5×7 mesh of k-points."}, "known_errors": ["This sort of step hasn't been checked against measurements on surfaces.", "A search with twice the effort and another seed led DFT to a form of one of the changed surfaces over 0.1 eV lower in 11 of 46 repeated cases (by up to 1.33 eV). Those repeats were made without any deeper search. On halides, slabs with 1.5 to 2.1 times the atoms changed 12 cases' energies by 0.076 eV on average (2.1% of their mean size), and by at most 0.22. VASP, on the same structures and where it found the same total moments, changed 26 cases' energies by 0.035 eV on average (1.3% of their mean size), and by at most 0.18. A finer k-mesh changed 24 cases' energies by 0.007 eV on average (0.2% of their mean size), and by at most 0.08.", "With two or more ligands on the atom, one search alone can miss a far lower form. ", "Molecules and crystals passed our check of the changes between like cases, against measured or tabulated enthalpies, which include the vibrations that these energies lack. r²SCAN+rVV10's mean errors, with their shares of the enthalpies' mean size, were 0.17 eV (5%) for 19 sublimations of halides, 0.10 eV (9%) for 13 gaseous dimers and adducts, 0.31 eV (33%) for 9 gas reactions that each exchange two to four F for Cl (half of it from InF₃ alone) and 0.33 eV (35%) for 4 reactions that form gaseous acetylacetonates. In the first two groups its values mostly lie above the enthalpies. On r²SCAN+rVV10's structures the four shares were 4, 8, 50 and 52% in HSE06-D3(BJ); 11, 10, 39 and 46% in rev-vdW-DF2; 43, 42, 41 and 53% in RPBE; 4, 5, 35 and 24% in ωB97M-V.", "Energies are electronic ones, extrapolated to no smearing, with no zero-point, thermal or entropy terms and no spin–orbit coupling. They hold for this slab and coverage, and the slab's size wasn't varied for this case.", "These are differences between minima. No barrier was calculated, nor any decomposition of the ligands, and each gas is the one written molecule, though some would condense or form larger ones."], "values": [{"quantity": "energy to take up the last ligand", "definition": "[the starting surface] + PEt₃ → [the surface with 1 PEt₃ on its Zn atom]", "eV": {"r²SCAN+rVV10": -2.29, "HSE06-D3(BJ)": -2.09, "rev-vdW-DF2": -1.93, "RPBE": -0.35, "ωB97M-V": -2.12}, "agreement": "The 4 methods with dispersion agree on the sign, and span 0.36 eV, or 16% of r²SCAN+rVV10's value. RPBE, without dispersion, has the same sign as r²SCAN+rVV10."}, {"quantity": "energy for the atom to leave with its ligands", "definition": "[the surface with 1 PEt₃ on its Zn atom] → [the surface without its Zn atom and 2 F] + ZnF₂(PEt₃)", "eV": {"r²SCAN+rVV10": 5.05, "HSE06-D3(BJ)": 4.45, "rev-vdW-DF2": 3.96, "RPBE": 1.35, "ωB97M-V": 4.83}, "agreement": "The 4 methods with dispersion agree on the sign, and span 1.09 eV, or 22% of r²SCAN+rVV10's value. RPBE, without dispersion, has the same sign as r²SCAN+rVV10."}, {"quantity": "energy for the atom to leave as its plain halide", "definition": "[the starting surface] → [the surface without its Zn atom and 2 F] + ZnF₂", "eV": {"r²SCAN+rVV10": 4.03, "HSE06-D3(BJ)": 3.59, "rev-vdW-DF2": 3.09, "RPBE": 1.83, "ωB97M-V": 3.85}, "agreement": "The 4 methods with dispersion agree on the sign, and span 0.94 eV, or 23% of r²SCAN+rVV10's value. RPBE, without dispersion, has the same sign as r²SCAN+rVV10."}, {"quantity": "energy of the whole removal from this site", "definition": "[the starting surface] + PEt₃ → [the surface without its Zn atom and 2 F] + ZnF₂(PEt₃)", "eV": {"r²SCAN+rVV10": 2.75, "HSE06-D3(BJ)": 2.36, "rev-vdW-DF2": 2.02, "RPBE": 1.0, "ωB97M-V": 2.71}, "agreement": "The 4 methods with dispersion agree on the sign, and span 0.73 eV, or 27% of r²SCAN+rVV10's value. RPBE, without dispersion, has the same sign as r²SCAN+rVV10."}, {"quantity": "energy of the vacancy's healing", "definition": "[the surface without its Zn atom and 2 F] → [the surface without its Zn atom and 2 F, with its other metal atoms free to change sites]", "eV": {"HSE06-D3(BJ)": -0.65, "rev-vdW-DF2": -0.64, "RPBE": -0.57, "ωB97M-V": -0.68}}, {"quantity": "energy of the whole removal from the bulk crystal", "definition": "[one Zn atom's share of the bulk crystal] + PEt₃ → ZnF₂(PEt₃)", "eV": {"r²SCAN+rVV10": 1.58, "HSE06-D3(BJ)": 1.35, "rev-vdW-DF2": 1.1, "RPBE": 0.45, "ωB97M-V": 1.59}, "agreement": "The 4 methods with dispersion agree on the sign, and span 0.49 eV, or 31% of r²SCAN+rVV10's value. RPBE, without dispersion, has the same sign as r²SCAN+rVV10."}], "notes": ["The energies of leaving and removal are to the vacancy at the atom's own site. Adding the energy of healing gives them once its neighbours have moved."], "states": {"about": "All of these are r²SCAN+rVV10's, unless a key names another method. An atom's number is its place in the cell, and a bonded neighbour is any atom within about 1.3 times the sum of the covalent radii. A slab's gap and edges are those of the whole thin slab at its k-points, surface states and underside included, so they aren't the material's own. Where a molecule has no bound empty level, its LUMO is a state of its box. The dipole is the whole cell's, and is positive where its positive end is on top. Numbers differ from state to state. Positions are those of the reacting atom, its ligands and their bonded neighbours, or of the atoms around a vacancy, with the vacuum along +z.", "each": [{"state": "the starting surface", "formula": "Zn₄₈F₉₆", "bonded_neighbours_Å": {"Zn43": "F87 1.96, F100 2.00, F120 2.00, F97 2.00, F123 2.00"}, "bonds_that_tie_it_to_the_surface_Å": {"Zn43": [1.96, 2.0, 2.0, 2.0, 2.0]}, "bader_charges_e": {"Zn43": 1.52}, "gap_eV": {"r²SCAN+rVV10": 3.79, "HSE06-D3(BJ)": 5.55}, "band_edges_from_the_vacuum_eV": {"r²SCAN+rVV10": {"highest_filled": -8.34, "lowest_empty": -4.55}, "HSE06-D3(BJ)": {"highest_filled": -9.63, "lowest_empty": -4.08}}, "dipole_e_Å": -0.05, "positions_Å": "Zn43 9.98 6.24 13.81; F87 9.83 6.24 11.85; F97 11.22 4.68 13.87; F100 11.22 7.80 13.88; F120 8.77 4.68 14.12; F123 8.77 7.80 14.12"}, {"state": "the surface with 1 PEt₃ on its Zn atom", "formula": "Zn₄₈PC₆H₁₅F₉₆", "other_starts_relaxed_by_dft_lie_higher_by_eV": [0.05, 0.16], "bonded_neighbours_Å": {"Zn43": "F97 2.09, F120 2.10, F123 2.10, F100 2.10, F87 2.11, P145 2.38"}, "bonds_that_tie_it_to_the_surface_Å": {"Zn43": [2.09, 2.1, 2.1, 2.1, 2.11]}, "ligands'_bonds_to_metal_atoms_Å": ["PEt₃: P145–Zn43 2.38"], "rise_from_its_starting_place_Å": 0.29, "bader_charges_e": {"Zn43": 1.33, "P145": 1.66, "sum over the ligands": 0.38}, "gap_eV": {"r²SCAN+rVV10": 3.3, "HSE06-D3(BJ)": 4.39}, "band_edges_from_the_vacuum_eV": {"r²SCAN+rVV10": {"highest_filled": -6.68, "lowest_empty": -3.37}, "HSE06-D3(BJ)": {"highest_filled": -7.31, "lowest_empty": -2.92}}, "dipole_e_Å": 1.03, "positions_Å": "Zn43 10.00 6.23 14.10; F87 9.86 6.24 11.99; F97 11.26 4.61 13.71; F100 11.26 7.89 13.76; F120 8.71 4.58 13.99; F123 8.72 7.88 13.95; P145 10.14 6.27 16.47; C146 8.57 6.47 17.41; C147 7.78 5.19 17.66; C148 11.10 7.72 17.02; C149 10.37 9.04 16.79; C150 10.98 4.83 17.23; C151 10.54 3.47 16.69; H152 8.85 6.93 18.36; H153 7.96 7.19 16.86; H154 8.32 4.51 18.32; H155 7.54 4.66 16.74; H156 6.83 5.44 18.14; H157 11.33 7.59 18.08; H158 12.05 7.70 16.48; H159 11.08 9.86 16.69; H160 9.67 9.28 17.59; H161 9.74 9.00 15.89; H162 10.80 4.90 18.30; H163 12.05 4.97 17.05; H164 10.86 2.67 17.36; H165 11.07 3.27 15.75; H166 9.46 3.38 16.56"}, {"state": "PEt₃", "formula": "PC₆H₁₅", "other_starts_relaxed_by_dft_lie_higher_by_eV": [0.1], "bader_charges_e": {"P1": 1.51}}, {"state": "the surface without its Zn atom and 2 F", "formula": "Zn₄₇F₉₄", "other_starts_relaxed_by_dft_lie_higher_by_eV": [0.1, 0.11], "bonded_neighbours_Å": {"F86": "Zn15 1.92, Zn17 1.93", "F96": "Zn42 1.90, Zn22 1.92", "F99": "Zn24 1.90, Zn43 1.91", "F119": "Zn42 1.91, Zn36 1.92", "Zn43": "F128 1.88, F99 1.91, F90 1.99, F124 2.08, F102 2.10", "Zn36": "F131 1.91, F119 1.92, F121 1.96, F118 2.06, F120 2.14", "Zn38": "F128 1.93, F132 1.93, F131 1.95, F123 2.15, F122 2.17, F121 2.22", "Zn22": "F127 1.92, F96 1.92, F97 1.97, F94 2.00, F95 2.18"}, "gap_eV": {"r²SCAN+rVV10": 3.79, "HSE06-D3(BJ)": 5.56}, "dipole_e_Å": 0.13, "positions_Å": "Zn22 13.20 4.50 13.74; Zn36 6.74 4.86 13.82; Zn38 6.72 7.88 14.09; Zn43 10.00 9.27 13.84; F86 9.79 6.23 11.87; F96 11.29 4.52 13.95; F99 11.41 7.98 13.91; F119 8.34 4.06 14.52"}, {"state": "ZnF₂(PEt₃)", "formula": "ZnPC₆H₁₅F₂", "other_starts_relaxed_by_dft_lie_higher_by_eV": [0.11], "bonded_neighbours_Å": {"Zn1": "F3 1.79, F2 1.80, P4 2.34"}, "bader_charges_e": {"Zn1": 1.2, "F2": -0.76, "F3": -0.76, "P4": 1.68}, "homo_lumo_gap_eV": {"r²SCAN+rVV10": 5.2, "HSE06-D3(BJ)": 6.19}, "positions_Å": "Zn1 6.95 9.46 8.20; F2 6.15 8.82 9.67; F3 6.41 10.40 6.77; P4 9.26 9.09 8.26; C5 9.93 9.65 9.87; C6 9.33 8.86 11.03; C7 9.76 7.33 8.09; C8 11.25 7.05 8.28; C9 10.17 10.01 6.98; C10 9.70 11.46 6.89; H11 9.68 10.71 9.95; H12 11.02 9.58 9.85; H13 9.65 9.30 11.98; H14 8.24 8.87 11.00; H15 9.66 7.82 11.02; H16 9.16 6.77 8.81; H17 9.43 7.02 7.10; H18 11.86 7.60 7.56; H19 11.45 5.99 8.15; H20 11.58 7.32 9.29; H21 11.24 9.95 7.18; H22 9.98 9.49 6.03; H23 8.63 11.51 6.67; H24 9.89 12.00 7.82; H25 10.24 11.98 6.09"}, {"state": "ZnF₂", "formula": "ZnF₂", "bonded_neighbours_Å": {"Zn1": "F3 1.71, F2 1.71"}, "bader_charges_e": {"Zn1": 1.36, "F3": -0.68}}, {"state": "the surface without its Zn atom and 2 F, with its other metal atoms free to change sites", "formula": "Zn₄₇F₉₄", "other_starts_relaxed_by_dft_lie_higher_by_eV": [0.11], "bonded_neighbours_Å": {"Zn38": "F122 1.93, F86 1.97, F96 2.01, F120 2.03, F131 2.03", "F86": "Zn38 1.97, Zn15 2.03, Zn17 2.03", "F96": "Zn42 1.98, Zn38 2.01, Zn22 2.12", "F120": "Zn24 2.03, Zn43 2.03, Zn38 2.03", "Zn43": "F122 1.93, F90 1.97, F101 2.01, F120 2.03, F123 2.03", "Zn42": "F82 1.96, F96 1.98, F115 2.00, F93 2.01, F131 2.02", "Zn24": "F128 1.94, F127 1.94, F120 2.03, F98 2.03, F99 2.14, F97 2.14", "Zn36": "F119 1.88, F130 1.91, F117 2.01, F118 2.07, F131 2.07"}, "gap_eV": {"r²SCAN+rVV10": 3.79, "HSE06-D3(BJ)": 5.55}, "dipole_e_Å": 0.3}]}, "run_times": ["r²SCAN+rVV10 relaxation in our DFT code, with the learned potential PET-MAD choosing the steps, 9 runs (141 to 166 atoms): 34 to 374 s each on 16 vCPUs (AMD EPYC, Intel Xeon).", "r²SCAN+rVV10 single point in our DFT code, with a search for lower electronic states, 9 runs (141 to 166 atoms): 64 to 274 s each on 16 vCPUs (AMD EPYC, Intel Xeon).", "search for low forms with the learned potential PET-MAD and D3(BJ), 4 runs (141 to 166 atoms): 1,949 to 4,785 s each on 16 vCPUs (AMD EPYC, Intel Xeon).", "search for low forms with the learned potential PET-MAD and D3(BJ), 2 runs (141 to 144 atoms): 1,988 to 2,667 s each on 32 vCPUs (AMD EPYC, Intel Xeon).", "rev-vdW-DF2 single point in our DFT code, with a search for lower electronic states, 4 runs (141 to 166 atoms): 45 to 151 s each on 16 vCPUs (AMD EPYC, Intel Xeon).", "RPBE single point in our DFT code, with a search for lower electronic states, 4 runs (141 to 166 atoms): 33 to 69 s each on 16 vCPUs (AMD EPYC).", "HSE06-D3(BJ) single point in our DFT code, with a search for lower electronic states, 2 runs (141 to 144 atoms): 16 to 18 s each on one H200.", "ωB97M-V single point in our DFT code, with a search for lower electronic states, 2 runs (141 to 144 atoms): 42 to 44 s each on one H200.", "HSE06-D3(BJ) single point in our DFT code, with a search for lower electronic states, 2 runs (141 to 166 atoms): 18 to 19 s each on one H100.", "ωB97M-V single point in our DFT code, with a search for lower electronic states, 2 runs (141 to 166 atoms): 42 to 53 s each on one H100.", "search for a molecule's low forms with the learned potential OrbMol-v2, 3 runs (3 to 25 atoms): 10 to 55 s each on 8 vCPUs (AMD EPYC, Intel Xeon).", "r²SCAN+rVV10 relaxation of a molecule in our DFT code, with the learned potential OrbMol-v2 choosing the steps, 5 runs (3 to 25 atoms): 16 to 140 s each on 16 vCPUs (AMD EPYC, Intel Xeon).", "r²SCAN+rVV10 single point of a molecule in our DFT code, with a search for lower electronic states, 3 runs (3 to 22 atoms): 30 to 63 s each on 8 vCPUs (AMD EPYC).", "rev-vdW-DF2 single point of a molecule in our DFT code, with a search for lower electronic states, 2 runs (3 to 22 atoms): 16 to 40 s each on 8 vCPUs (AMD EPYC).", "RPBE single point of a molecule in our DFT code, with a search for lower electronic states, 2 runs (3 to 22 atoms): 10 to 18 s each on 8 vCPUs (AMD EPYC).", "HSE06-D3(BJ) single point of a molecule in our DFT code, with a search for lower electronic states (22 atoms): 15 s on one H200.", "ωB97M-V single point of a molecule in our DFT code, with a search for lower electronic states (22 atoms): 21 s on one H200.", "r²SCAN+rVV10 single point of a molecule in our DFT code, with a search for lower electronic states, 2 runs (25 atoms): 83 to 99 s each on 16 vCPUs (Intel Xeon).", "rev-vdW-DF2 single point of a molecule in our DFT code, with a search for lower electronic states (25 atoms): 40 s on 16 vCPUs (AMD EPYC).", "RPBE single point of a molecule in our DFT code, with a search for lower electronic states (25 atoms): 20 s on 16 vCPUs (AMD EPYC).", "HSE06-D3(BJ) single point of a molecule in our DFT code, with a search for lower electronic states (25 atoms): 139 s on 16 vCPUs (Intel Xeon).", "ωB97M-V single point of a molecule in our DFT code, with a search for lower electronic states (25 atoms): 411 s on 16 vCPUs (Intel Xeon).", "HSE06-D3(BJ) single point of a molecule in our DFT code, with a search for lower electronic states (3 atoms): 22 s on 8 vCPUs (AMD EPYC).", "ωB97M-V single point of a molecule in our DFT code, with a search for lower electronic states (3 atoms): 60 s on 8 vCPUs (AMD EPYC).", "r²SCAN+rVV10 single point of the bulk crystal in our DFT code, with a search for lower electronic states (6 atoms): 3 s on 16 vCPUs (AMD EPYC).", "rev-vdW-DF2 single point of the bulk crystal in our DFT code, with a search for lower electronic states (6 atoms): 4 s on 16 vCPUs (AMD EPYC).", "RPBE single point of the bulk crystal in our DFT code, with a search for lower electronic states (6 atoms): 3 s on 16 vCPUs (AMD EPYC).", "HSE06-D3(BJ) single point of the bulk crystal in our DFT code, with a search for lower electronic states (6 atoms): 47 s on 16 vCPUs (AMD EPYC).", "ωB97M-V single point of the bulk crystal in our DFT code, with a search for lower electronic states (6 atoms): 15 s on one H200."]}